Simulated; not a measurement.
{"formula": "Na2Fe2OSe2", "space_group": "I4/mmm", "property": "altermagnetism and spin splitting", "method": {"name": "r²SCAN", "program": "dft", "known_error": "Its classing of a given order agreed with a second analysis for all 137 antiferromagnets in our tests, so it is as sure as the calculated order and structure."}, "notes": ["In the calculated order, spins are opposed in half of the Fe–Fe pairs at 2.89 Å and in half at 4.08 Å. The real crystal's pattern can be another.", "The remaining notes are on the crystal's structure and ground state.", "r²SCAN can choose the wrong magnetic order, or give one to a crystal that really has none.", "r²SCAN puts the magnetic metals Cr, Fe and Co too low in energy beside many of their compounds, so this crystal's energy above the hull may be too high."], "caution": "The crystal's structure or ground state is in some doubt; see the notes after the results.", "structure": {"cell": {"a": 4.082, "c": 14.649}, "sites": [["Na", "4e", 0, 0, 0.1717], ["Fe", "4c", 0, 0.5, 0], ["O", "2a", 0, 0, 0], ["Se", "4e", 0, 0, 0.376]], "relaxed_in": "r²SCAN", "starting_structure": "a calculated one from the Open Quantum Materials Database"}, "values": {"is_altermagnet": false, "largest_spin_moment_within_a_sphere_μB": 3.22, "best_other_order_less_best_altermagnet_meV_per_magnetic_atom": -51}, "measured": ["Measured: ordered moment 3 μB (powder, for Fe, 57Fe Mössbauer hyperfine field extrapolated to 0 K)."], "ground_state": {"method": "r²SCAN", "program": "dft", "energy_above_hull_meV_per_atom": 59, "magnetic_order": "antiferromagnetic"}, "notes_on_the_results": {"notes": ["It isn't an altermagnet, since a translation takes one spin's atoms to the other's, which makes the two spins' bands the same at every k-point. Of the orders that were searched, the best altermagnet lies 51 meV per Fe higher. That compares the best order of each sort on the structure and k-points of the search's rougher runs, and so leaves out what each gains by relaxing.", "The remaining notes are on the crystal's structure and ground state.", "Without a U, the gap in r²SCAN of a compound with moments on an open d shell can be several times too narrow."]}}